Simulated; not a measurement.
{"formula": "KRuCl4", "space_group": "P-1", "property": "Bader charges", "method": {"name": "r²SCAN+rVV10, with Bader's analysis of the density", "program": "our DFT code", "known_error": "In our tests on over 100 crystals, our DFT code's and VASP's mean charges of an element differed by 0.01 e in the median, and by about 0.3 e at most, in perchlorates, where our DFT code's match a calculation with all the electrons."}, "notes": ["Sites are numbered by element in the order of the structure's list, and are given only where an element's atoms differ by 0.05 e or more.", "A Bader charge is not an oxidation state: in a salt it's usually smaller, and in an alloy it also counts how the atoms share the space.", "Our own script averages the atoms' charges, and gives any maximum of the density on a bond between two like atoms of a non-metal or metalloid to those atoms.", "The remaining notes are on the crystal's structure and ground state.", "Without a U, the gap in r²SCAN+rVV10 of a compound with moments on an open d shell can be several times too narrow.", "r²SCAN+rVV10 can choose the wrong magnetic order, or give one to a crystal that really has none."], "caution": "The crystal's structure or ground state is in some doubt; see the notes after the results.", "structure": {"cell": {"a": 6.076, "b": 6.848, "c": 7.943, "alpha": 100.82, "beta": 102.9, "gamma": 108.96}, "sites": [["K", "2i", 0.2348, 0.1339, 0.3623], ["Ru", "2i", 0.3184, 0.5979, 0.1075], ["Cl", "2i", 0.0154, 0.7423, 0.0173], ["Cl", "2i", 0.2359, 0.6045, 0.3827], ["Cl", "2i", 0.3711, 0.0605, 0.7598], ["Cl", "2i", 0.3994, 0.5689, 0.8279]], "relaxed_in": "r²SCAN+rVV10", "starting_structure": "a calculated one from the Alexandria database"}, "values": {"mean_charges_e": {"K": 0.88, "Ru": 1.2, "Cl": -0.52}, "charges_of_unlike_sites_e": {"Cl1": -0.49, "Cl2": -0.57, "Cl3": -0.57, "Cl4": -0.44}, "mean_basin_volumes_Å3": {"K": 21.4, "Ru": 13.3, "Cl": 27.7}}, "ground_state": {"method": "r²SCAN+rVV10", "program": "our DFT code", "energy_above_hull_meV_per_atom": 19, "magnetic_order": "ferromagnetic", "kind_of_order_is_decided_in_this_method": false}, "notes_on_the_results": {"notes": ["The remaining notes are on the crystal's structure and ground state.", "The crystal's relaxation began in space group C2/c with 12 atoms in the primitive cell, and didn't keep that symmetry.", "The magnetic order is undecided, since the lowest states are too close to rank with confidence.", "The gap depends on the order: in r²SCAN+rVV10 and on the same k-points, another state, with opposed spins and no net moment, has a gap that is 0.09 eV wider.", "The ground state leaves out spin–orbit coupling, which is strong on Ru, and can change or remove the moments, and with them the order and any gap."]}, "run_times": {"this_property": ["Our DFT code, r²SCAN+rVV10 single point with Bader charges (24 atoms, 72 k-points, spin-polarised): 2.4 min on 16 vCPUs (Intel Xeon)."]}}